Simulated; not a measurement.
{"formula": "Cs7O2Br3", "space_group": "I4/mmm", "property": "effective masses", "method": {"name": "r²SCAN+rVV10 without spin–orbit coupling or phonons, as the bare bands' conductivity masses, averaged over each edge's carriers at 300 K", "program": "The DFT code and BoltzTraP2 26.3.1"}, "notes": ["A carrier's mass is the harmonic mean over directions.", "The distance to the next band is the least at one k-point, among the states within 0.1 eV of the edge.", "Values are capped at 50 mₑ. A heavier mass is only rough, and the interpolation's noise can make it far too light."], "caution": "Some of these results are doubtful; see the notes after them.", "values": {"electron_mass_mₑ": 0.42, "electron_masses_by_direction_mₑ": {"in the ab plane": 0.4, "along c": 0.48}, "electron_density_of_states_mass_mₑ": 0.41, "effective_density_of_conduction_states_at_300_K_per_cm3": 6.6e+18, "conduction_bottom_at": "Γ", "distance_to_the_next_conduction_band_eV": 0.54, "hole_mass_mₑ": 1.3, "hole_masses_by_direction_mₑ": {"in the ab plane": 0.84, "along c": "over 50"}, "hole_density_of_states_mass_mₑ": 6.6, "effective_density_of_valence_states_at_300_K_per_cm3": 4.3e+20, "valence_top_at": "Γ", "distance_to_the_next_valence_band_eV": 0.0}, "structure": {"cell": {"a": 5.691, "c": 29.108}, "sites": [["Cs", "2a", 0, 0, 0], ["Cs", "4e", 0, 0, 0.1938], ["Cs", "8g", 0, 0.5, 0.0935], ["O", "4e", 0, 0, 0.1013], ["Br", "2b", 0, 0, 0.5], ["Br", "4e", 0, 0, 0.3228]], "relaxed_in": "r²SCAN+rVV10", "starting_structure": "a calculated one from the Alexandria database"}, "ground_state": {"method": "r²SCAN+rVV10", "program": "dft", "energy_above_hull_meV_per_atom": 57, "magnetic_order": "none"}, "notes_on_the_results": {"notes": ["Holes, whose edge lies at Γ: 0.84 mₑ in the ab plane and 200 along c, with a harmonic mean of 1.26. Their density-of-states mass, with all bands and valleys, is 6.60 mₑ. Two bands meet at the edge, to within 5 meV.", "The gap of these bands, 0.94 eV, is well under HSE06's with spin–orbit coupling, 1.79, so their edges may be other states than the real ones, or have other shapes.", "The remaining notes are on the crystal's structure and ground state.", "At its size, the gap in r²SCAN+rVV10 is typically 20 to 40% too narrow, by our tests, and can be under half the real one."], "on_the_method": {"known_error": "These bands' gap is far from HSE06's, which our tests don't cover, and a light band's mass can then be off by a factor of two or more."}}, "run_times": {"this_property": ["r²SCAN+rVV10 single point with band energies, 6 runs (12 atoms, 64 k-points): from 16 s (bands at 71 k-points) to 31 s (bands at 320 k-points) on 16 vCPUs (Intel Xeon), summing to 2.4 min.", "BoltzTraP2, band interpolation and Boltzmann transport (12 atoms, 7 bands, 548 irreducible k-points): 7 s on 4 vCPUs (Intel Xeon).", "Together these used 38 vCPU-minutes."]}}